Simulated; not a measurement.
{"formula": "VSe5", "space_group": "Cmcm", "property": "surface energy and work function", "of": {"face": "(0 2 1)", "termination": "Se, with Se at 1.12 Å, V at 1.89 Å, Se at 1.98 Å and Se at 3.52 Å beneath it as cut"}, "method": {"name": "r²SCAN+rVV10 on a slab", "program": "dft"}, "notes": ["The cut isn't flat, but goes round some atoms.", "The cut breaks 4.1 Se–Se (2.55 Å) bonds per nm², for the two new faces together.", "The slab is bare and stoichiometric. A learned potential (PET-OMat) chose its cut and starting positions, from which r²SCAN+rVV10 relaxed it.", "The remaining notes are on the crystal's structure and ground state.", "r²SCAN+rVV10 can give a metal moments that are too large, or that the real one lacks, and can choose the wrong order."], "caution": "Some of these results are doubtful; see the notes after them.", "structure": {"cell": {"a": 3.553, "b": 13.451, "c": 11.98}, "sites": [["V", "4c", 0, 0.1847, 0.25], ["Se", "4c", 0, 0.8238, 0.25], ["Se", "8f", 0, 0.2842, 0.0661], ["Se", "8f", 0, 0.4289, 0.6546]], "relaxed_in": "r²SCAN+rVV10", "starting_structure": "a calculated one from the Alexandria database", "slab": {"atoms": 96, "thickness_A": 11.7, "surface_cell": {"a": 14.21, "b": 13.85, "gamma": 97.4}}}, "values": {"surface_energy_J_per_m2": null, "work_function_eV": null}, "ground_state": {"method": "r²SCAN+rVV10", "program": "dft", "energy_above_hull_meV_per_atom": 15, "magnetic_order": "antiferromagnetic"}, "notes_on_the_results": {"notes": ["More than 3.5 Å below the face, neighbouring atoms move 0.7 Å against each other as the slab relaxes, so it may no longer be a piece of this crystal. So its figures are unreliable, and none is given as a value.", "The remaining notes are on the crystal's structure and ground state.", "In its magnetic order, a distortion shifts atoms by up to 0.02 Å, which is averaged out in the structure that is given.", "The ground state's bands, in r²SCAN+rVV10, touch or overlap only slightly, and that functional can close a real gap."], "on_the_method": {"known_error": "None applies, since it gives no value."}}, "run_times": {"this_property": ["The learned potential PET-OMat, first guess at the structure, which DFT may not use (48 atoms): 13 s on 4 vCPUs (AMD EPYC).", "The learned potential PET-OMat, screening and relaxations of candidate slabs, 3 runs (at most 96 atoms): from 46 s (1 face) to 4.6 min (6 faces) on 16 vCPUs, summing to 8.5 min.", "r²SCAN+rVV10 relaxation in a fixed cell, 5 runs (spin-polarised, cell with vacuum): from 4.5 min (96 atoms, 9 k-points, 5 steps) to 19 min (96 atoms, 9 k-points, 19 steps) on 16 vCPUs (AMD EPYC), summing to 54 min.", "r²SCAN+rVV10 single point, 7 runs (spin-polarised): from 3.5 min (48 atoms, 192 k-points) to 5.0 min (96 atoms, 20 k-points, cell with vacuum) on 16 vCPUs (AMD EPYC), summing to 28 min.", "r²SCAN+rVV10 single point (96 atoms, 16 k-points, spin-polarised, cell with vacuum): 5.4 min on 32 vCPUs (AMD EPYC).", "r²SCAN+rVV10 single point with band energies, 2 runs (48 atoms, 32 k-points, bands at 17 k-points, spin-polarised, cell with vacuum): 5.6 to 6.4 min each on 16 vCPUs (AMD EPYC).", "r²SCAN+rVV10 single point with band energies (96 atoms, 16 k-points, bands at 14 k-points, spin-polarised, cell with vacuum): 10 min on 32 vCPUs (AMD EPYC).", "Together these used 36 vCPU-hours.", "These runs were for 5 cuts of its faces together."]}}